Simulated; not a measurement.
{"formula": "OsGa3", "space_group": "P4_2/mnm", "property": "self-trapping of a carrier as a small polaron", "of": {"carrier": "hole"}, "method": {"name": "r²SCAN supercell at one k-point, searched from several distortions in PBEsol, with the carrier's self-interaction avoided by taking its energy from an orbital of the distorted, neutral cell and its forces from a run with a twentieth of it", "program": "VASP 6.6.1, with our DFT code for the permittivities", "known_error": "In 34 cases in oxides and halides, of which only three were free holes, it agreed with measurement on whether a carrier traps itself."}, "notes": ["The values leave out spin–orbit coupling.", "The remaining notes are on the crystal's structure and ground state.", "In an intermetallic compound, boride, carbide or silicide of a transition metal, the gap in r²SCAN can be too wide as well as too narrow."], "caution": "Some of these results are doubtful; see the notes after them.", "values": {"trapping_energy_eV": 0.0}, "structure": {"cell": {"a": 6.483, "c": 6.788}, "sites": [["Os", "4f", 0.161, 0.161, 0], ["Ga", "4c", 0, 0.5, 0], ["Ga", "8j", 0.3456, 0.3456, 0.266]], "relaxed_in": "r²SCAN", "starting_structure": "a calculated one from the Materials Project"}, "ground_state": {"method": "r²SCAN", "program": "our DFT code", "energy_above_hull_meV_per_atom": 0, "magnetic_order": "none"}, "notes_on_the_results": {"notes": ["The supercell has 64 atoms, and its images lie 11.4 Å apart. In that cell, at one mean-value k-point, away from Γ, VASP relaxed four starting distortions with PBEsol, in which none bound the hole, and then the likeliest of them with r²SCAN. In r²SCAN, at that k-point, the undistorted cell's highest filled orbital is 53% on Os and 47% on Ga, counting only what lies within spheres about the atoms.", "No self-trapped hole was found. From the likeliest starting structure it spread too far to count as localised in both functionals, even when the forces that it exerts on the atoms were artificially increased. So the trapping energy is given as 0. A large polaron, wider than the cell, isn't ruled out.", "A starting distortion around a single atom was calculated for Ga and Os. Much of the valence-band top lies on Os."]}, "run_times": {"this_property": ["Our DFT code, r²SCAN single point (16 atoms, 36 k-points): 8 s on 4 vCPUs (AMD EPYC).", "Our DFT code, r²SCAN DFPT Γ-point phonons, permittivity and Born charges with their ground state (16 atoms, 5×5×5 k-mesh, further k-points of its own for the field's response): 2.9 min on 16 vCPUs (Intel Xeon)."]}}